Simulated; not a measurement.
{"formula": "MoNiRu2", "space_group": "P4/mmm", "property": "Mössbauer parameters", "of": {"nucleus": "99Ru"}, "method": {"name": "r²SCAN", "program": "dft", "known_error": "In our tests its isomer shifts missed 11 measured ones by 0.06 mm/s on average, of a range of 1.9."}, "notes": ["The parameters are for atoms at rest. Velocities are for the γ ray of 89.4 keV. The coupling is eQVzz, for the excited level's tabulated quadrupole moment Q of +231 mb (Stone, IAEA, INDC(NDS)-0833, 2021).", "The isomer shift is against Ru metal, from the density at the nucleus by a straight line that is fitted to the measured shifts of 11 sites. Four of those are complex ions, which we calculated in salts of our own choice. We haven't compared this nucleus's calculated couplings with measured ones."], "structure": {"cell": {"a": 3.807, "c": 3.65}, "sites": [["Mo", "1a", 0, 0, 0], ["Ni", "1c", 0.5, 0.5, 0], ["Ru", "2e", 0, 0.5, 0.5]], "relaxed_in": "r²SCAN", "starting_structure": "a calculated one from the Alexandria database"}, "values": {"sites": {"Ru": {"isomer_shift_mm_per_s": 0.04, "quadrupole_coupling_mm_per_s": 0.31, "Vzz_1e21_V_per_m2": 3.96, "asymmetry": 0.03, "Vzz_axis": "along c"}}}, "ground_state": {"method": "r²SCAN", "program": "dft", "energy_above_hull_meV_per_atom": 49, "magnetic_order": "none"}, "notes_on_the_results": {"notes": ["By Löwdin's projections, Ru's d orbitals hold 7.28 electrons, and dxy + dx²−y² − (dxz + dyz)/2 − dz² is −0.01, with z along the axis of Vzz. These counts move charge from anions to cations, so they compare only between sites with like neighbours, and to about 0.03 electron. A positive imbalance makes Vzz more positive, but uneven p orbitals, which aren't counted, often outweigh it."]}, "run_times": {"this_property": ["r²SCAN single point with electric field gradients (4 atoms, 18,522 k-points): 17 s on 16 vCPUs (AMD EPYC).", "r²SCAN single point with electric field gradients (4 atoms, 7,200 k-points): 22 s on 4 vCPUs (Intel Xeon).", "r²SCAN single point (4 atoms, 3,888 k-points): 24 s on 4 vCPUs (Intel Xeon).", "Together these used 7.6 vCPU-minutes."]}}